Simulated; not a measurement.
{"material": "amorphous Zr₀.₇Ta₀.₃O₂.₁₅ on GaN", "family": "amorphous insulators on GaN and silicon carbide", "design": {"channel": "GaN", "host": "Zr", "guest": "Ta", "share": 0.3, "nitrogen": 0}, "what": "one periodic stack of amorphous Zr₀.₇Ta₀.₃O₂.₁₅ and GaN(0001), with two interfaces", "formula": "Ga120Ta10Zr23H18N120O80", "method": "Quenched from the melt with the learned potential PET-MAD, and partly relaxed in r²SCAN with the channel's inner planes held. The barriers use this stack's line-up, HSE06 edges for the channel, and dielectric-dependent PBE0 edges for the vibrating glass. The channel is two mirrored halves, whose backs are capped with hydrogen and face each other across a gap.", "check_against_measurements": {"summary": "Barriers for holes were compared with 18 photoemission values from three groups, mostly of simple oxides on GaN. A change of insulator within one group's values was 0.63 eV off, against 1.03 eV for predicting no change, but among the metal oxides alone it was hardly better than predicting no change. Barriers for electrons failed the same check (1.6 eV off, no better than no change), and oxynitrides, the interface's own dipole and the other properties are unchecked.", "properties": {"barrier for holes": {"bar": "missed, with an error in a change of 0.63 eV, where 0.5 was allowed and predicting no change gives 1.03", "least_change_taken_as_resolved": "0.65 eV"}}, "failed": {"barrier for electrons": "an error in a change of 1.63 eV, against a bar of 0.50 and 1.60 for predicting no change"}}, "known_limit": "Against 12 measured cases on GaN and SiC, ten of this method's conduction edges were within about 0.8 eV, as often high as low. MgO's was about 3 eV too low, and that of an oxide of Al and Ti 1.5 eV too high. So a change in the barrier for electrons between insulators was no better than predicting none.", "caveats": ["By our own rule, a cell is partly crystallised if its cations' strongest Bragg peak is over half a perfect crystal's. Glassy ones have 0.15 to 0.4 of it, and some lie between.", "The hybrid's gaps of these glasses can miss those of real films by about 2 eV either way. Silica's is 9.9 eV against a measured 8.9 (Afanas'ev and Stesmans, 2000), and MgO's barriers on GaN are 2.3 eV for holes and 0.1 for electrons, against a measured 1.2 and 2.8 (Supardan and colleagues, 2019)."], "against_photoemission": "This very pair wasn't compared. In the check's ZrO₂ on GaN, the insulator's conduction edge over the channel's valence edge is 0.32 eV below one group's measured value, and the barrier for holes is 0.75 eV above one group's measured value. This design may miss by another amount.", "quench_ps": 13.8, "partly_crystallised": false, "strongest_bragg_peak_of_the_cations": 0.24, "barriers_ev": {"electrons": 1.132, "holes": 1.331}, "r2scan_gap_at_one_k_point_ev": 2.323, "largest_force_left_ev_angstrom": 0.082, "structure_from_learned_potential": {"lattice_angstrom": [[9.567, 5.524, 0.0], [-9.567, 5.524, 0.0], [0.0, 0.0, 44.844]], "sites_fractional": [["Ga", 0.9967, 0.4992, 0.6247], ["Ga", 0.1644, 0.8326, 0.626], ["Ga", 0.9943, 0.9983, 0.6246], ["Ga", 0.1656, 0.3315, 0.625], ["Ga", 0.3334, 0.6649, 0.6245], ["Ga", 0.3302, 0.1616, 0.6276], ["Ga", 0.501, 0.501, 0.6258], ["Ga", 0.6662, 0.8313, 0.6262], ["Ga", 0.4955, 0.9965, 0.6265], ["Ga", 0.6665, 0.331, 0.6232], ["Ga", 0.8338, 0.6623, 0.6241], ["Ga", 0.8278, 0.163, 0.6265], ["N", 0.1661, 0.6662, 0.612], ["N", 0.3312, 0.9977, 0.6113], ["N", 0.1655, 0.1649, 0.6124], ["N", 0.3326, 0.4976, 0.611], ["N", 0.4993, 0.8319, 0.6118], ["N", 0.4962, 0.3311, 0.6128], ["N", 0.6676, 0.6667, 0.6114], ["N", 0.828, 0.9987, 0.6111], ["N", 0.6613, 0.1591, 0.6109], ["N", 0.8333, 0.4975, 0.6092], ["N", 0.0005, 0.834, 0.6106], ["N", 0.9964, 0.3297, 0.612], ["Ga", 0.1666, 0.6671, 0.568], ["Ga", 0.3332, 0.9998, 0.5681], ["Ga", 0.167, 0.1662, 0.5682], ["Ga", 0.3334, 0.4997, 0.5676], ["Ga", 0.5004, 0.8338, 0.5681], ["Ga", 0.4989, 0.3328, 0.5684], ["Ga", 0.667, 0.6671, 0.5678], ["Ga", 0.8323, 0.9999, 0.5678], ["Ga", 0.666, 0.1648, 0.5678], ["Ga", 0.8337, 0.5, 0.5668], ["Ga", 0.0005, 0.8336, 0.5676], ["Ga", 0.9991, 0.3324, 0.5681], ["N", 0.0, 0.5, 0.5535], ["N", 0.1667, 0.8333, 0.5535], ["N", 0.0, 0.0, 0.5535], ["N", 0.1667, 0.3333, 0.5535], ["N", 0.3333, 0.6667, 0.5535], ["N", 0.3333, 0.1667, 0.5535], ["N", 0.5, 0.5, 0.5535], ["N", 0.6667, 0.8333, 0.5535], ["N", 0.5, 0.0, 0.5535], ["N", 0.6667, 0.3333, 0.5535], ["N", 0.8333, 0.6667, 0.5535], ["N", 0.8333, 0.1667, 0.5535], ["Ga", 0.0, 0.5, 0.5098], ["Ga", 0.1667, 0.8333, 0.5098], ["Ga", 0.0, 0.0, 0.5098], ["Ga", 0.1667, 0.3333, 0.5098], ["Ga", 0.3333, 0.6667, 0.5098], ["Ga", 0.3333, 0.1667, 0.5098], ["Ga", 0.5, 0.5, 0.5098], ["Ga", 0.6667, 0.8333, 0.5098], ["Ga", 0.5, 0.0, 0.5098], ["Ga", 0.6667, 0.3333, 0.5098], ["Ga", 0.8333, 0.6667, 0.5098], ["Ga", 0.8333, 0.1667, 0.5098], ["N", 0.1667, 0.6667, 0.4956], ["N", 0.3333, 1.0, 0.4956], ["N", 0.1667, 0.1667, 0.4956], ["N", 0.3333, 0.5, 0.4956], ["N", 0.5, 0.8333, 0.4956], ["N", 0.5, 0.3333, 0.4956], ["N", 0.6667, 0.6667, 0.4956], ["N", 0.8333, 1.0, 0.4956], ["N", 0.6667, 0.1667, 0.4956], ["N", 0.8333, 0.5, 0.4956], ["N", 0.0, 0.8333, 0.4956], ["N", 1.0, 0.3333, 0.4956], ["Ga", 0.1667, 0.6667, 0.4519], ["Ga", 0.3333, 1.0, 0.4519], ["Ga", 0.1667, 0.1667, 0.4519], ["Ga", 0.3333, 0.5, 0.4519], ["Ga", 0.5, 0.8333, 0.4519], ["Ga", 0.5, 0.3333, 0.4519], ["Ga", 0.6667, 0.6667, 0.4519], ["Ga", 0.8333, 1.0, 0.4519], ["Ga", 0.6667, 0.1667, 0.4519], ["Ga", 0.8333, 0.5, 0.4519], ["Ga", 0.0, 0.8333, 0.4519], ["Ga", 1.0, 0.3333, 0.4519], ["N", 0.0, 0.5, 0.4377], ["N", 0.1667, 0.8333, 0.4377], ["N", 0.0, 0.0, 0.4377], ["N", 0.1667, 0.3333, 0.4377], ["N", 0.3333, 0.6667, 0.4377], ["N", 0.3333, 0.1667, 0.4377], ["N", 0.5, 0.5, 0.4377], ["N", 0.6667, 0.8333, 0.4377], ["N", 0.5, 0.0, 0.4377], ["N", 0.6667, 0.3333, 0.4377], ["N", 0.8333, 0.6667, 0.4377], ["N", 0.8333, 0.1667, 0.4377], ["Ga", 0.0, 0.5, 0.394], ["Ga", 0.1667, 0.8333, 0.394], ["Ga", 0.0, 0.0, 0.394], ["Ga", 0.1667, 0.3333, 0.394], ["Ga", 0.3333, 0.6667, 0.394], ["Ga", 0.3333, 0.1667, 0.394], ["Ga", 0.5, 0.5, 0.394], ["Ga", 0.6667, 0.8333, 0.394], ["Ga", 0.5, 0.0, 0.394], ["Ga", 0.6667, 0.3333, 0.394], ["Ga", 0.8333, 0.6667, 0.394], ["Ga", 0.8333, 0.1667, 0.394], ["N", 0.1667, 0.6667, 0.3797], ["N", 0.3333, 1.0, 0.3797], ["N", 0.1667, 0.1667, 0.3797], ["N", 0.3333, 0.5, 0.3797], ["N", 0.5, 0.8333, 0.3797], ["N", 0.5, 0.3333, 0.3797], ["N", 0.6667, 0.6667, 0.3797], ["N", 0.8333, 1.0, 0.3797], ["N", 0.6667, 0.1667, 0.3797], ["N", 0.8333, 0.5, 0.3797], ["N", 0.0, 0.8333, 0.3797], ["N", 1.0, 0.3333, 0.3797], ["H", 0.3333, 1.0, 0.357], ["H", 0.1667, 0.1667, 0.357], ["H", 0.3333, 0.5, 0.357], ["H", 0.5, 0.8333, 0.357], ["H", 0.6667, 0.6667, 0.357], ["H", 0.6667, 0.1667, 0.357], ["H", 0.8333, 0.5, 0.357], ["H", 0.0, 0.8333, 0.357], ["H", 1.0, 0.3333, 0.357], ["Ga", 0.9987, 0.5038, 0.9972], ["Ga", 0.1715, 0.8402, 0.9989], ["Ga", 0.9995, 0.0055, 0.9998], ["Ga", 0.1665, 0.3362, 0.001], ["Ga", 0.3337, 0.6697, 0.9983], ["Ga", 0.3343, 0.1703, 0.0006], ["Ga", 0.4983, 0.503, 0.001], ["Ga", 0.6654, 0.8318, 0.002], ["Ga", 0.5011, 0.9997, 0.0002], ["Ga", 0.667, 0.3413, 0.0013], ["Ga", 0.8351, 0.6719, 0.0003], ["Ga", 0.8329, 0.1697, 0.9996], ["N", 0.1661, 0.6693, 0.0126], ["N", 0.3358, 0.0029, 0.0145], ["N", 0.1681, 0.1706, 0.0147], ["N", 0.3323, 0.5043, 0.0142], ["N", 0.4971, 0.8332, 0.015], ["N", 0.4993, 0.3369, 0.0149], ["N", 0.6667, 0.6661, 0.0156], ["N", 0.8307, 0.0026, 0.0145], ["N", 0.6659, 0.1705, 0.0134], ["N", 0.8372, 0.5056, 0.0145], ["N", 0.004, 0.8395, 0.0131], ["N", 0.9992, 0.3381, 0.0136], ["Ga", 0.1666, 0.6667, 0.0568], ["Ga", 0.3336, 1.0, 0.0578], ["Ga", 0.167, 0.1671, 0.0579], ["Ga", 0.3334, 0.5011, 0.0578], ["Ga", 0.499, 0.8329, 0.058], ["Ga", 0.4999, 0.3337, 0.0581], ["Ga", 0.6667, 0.6662, 0.0583], ["Ga", 0.8331, 0.0005, 0.0579], ["Ga", 0.6665, 0.1669, 0.0575], ["Ga", 0.8348, 0.5011, 0.0577], ["Ga", 0.001, 0.8343, 0.0573], ["Ga", 0.9998, 0.3345, 0.0574], ["N", 0.0, 0.5, 0.0722], ["N", 0.1667, 0.8333, 0.0722], ["N", 0.0, 0.0, 0.0722], ["N", 0.1667, 0.3333, 0.0722], ["N", 0.3333, 0.6667, 0.0722], ["N", 0.3333, 0.1667, 0.0722], ["N", 0.5, 0.5, 0.0722], ["N", 0.6667, 0.8333, 0.0722], ["N", 0.5, 0.0, 0.0722], ["N", 0.6667, 0.3333, 0.0722], ["N", 0.8333, 0.6667, 0.0722], ["N", 0.8333, 0.1667, 0.0722], ["Ga", 0.0, 0.5, 0.1158], ["Ga", 0.1667, 0.8333, 0.1158], ["Ga", 0.0, 0.0, 0.1158], ["Ga", 0.1667, 0.3333, 0.1158], ["Ga", 0.3333, 0.6667, 0.1158], ["Ga", 0.3333, 0.1667, 0.1158], ["Ga", 0.5, 0.5, 0.1158], ["Ga", 0.6667, 0.8333, 0.1158], ["Ga", 0.5, 0.0, 0.1158], ["Ga", 0.6667, 0.3333, 0.1158], ["Ga", 0.8333, 0.6667, 0.1158], ["Ga", 0.8333, 0.1667, 0.1158], ["N", 0.1667, 0.6667, 0.1301], ["N", 0.3333, 1.0, 0.1301], ["N", 0.1667, 0.1667, 0.1301], ["N", 0.3333, 0.5, 0.1301], ["N", 0.5, 0.8333, 0.1301], ["N", 0.5, 0.3333, 0.1301], ["N", 0.6667, 0.6667, 0.1301], ["N", 0.8333, 1.0, 0.1301], ["N", 0.6667, 0.1667, 0.1301], ["N", 0.8333, 0.5, 0.1301], ["N", 0.0, 0.8333, 0.1301], ["N", 1.0, 0.3333, 0.1301], ["Ga", 0.1667, 0.6667, 0.1737], ["Ga", 0.3333, 1.0, 0.1737], ["Ga", 0.1667, 0.1667, 0.1737], ["Ga", 0.3333, 0.5, 0.1737], ["Ga", 0.5, 0.8333, 0.1737], ["Ga", 0.5, 0.3333, 0.1737], ["Ga", 0.6667, 0.6667, 0.1737], ["Ga", 0.8333, 1.0, 0.1737], ["Ga", 0.6667, 0.1667, 0.1737], ["Ga", 0.8333, 0.5, 0.1737], ["Ga", 0.0, 0.8333, 0.1737], ["Ga", 1.0, 0.3333, 0.1737], ["N", 0.0, 0.5, 0.188], ["N", 0.1667, 0.8333, 0.188], ["N", 0.0, 0.0, 0.188], ["N", 0.1667, 0.3333, 0.188], ["N", 0.3333, 0.6667, 0.188], ["N", 0.3333, 0.1667, 0.188], ["N", 0.5, 0.5, 0.188], ["N", 0.6667, 0.8333, 0.188], ["N", 0.5, 0.0, 0.188], ["N", 0.6667, 0.3333, 0.188], ["N", 0.8333, 0.6667, 0.188], ["N", 0.8333, 0.1667, 0.188], ["Ga", 0.0, 0.5, 0.2317], ["Ga", 0.1667, 0.8333, 0.2317], ["Ga", 0.0, 0.0, 0.2317], ["Ga", 0.1667, 0.3333, 0.2317], ["Ga", 0.3333, 0.6667, 0.2317], ["Ga", 0.3333, 0.1667, 0.2317], ["Ga", 0.5, 0.5, 0.2317], ["Ga", 0.6667, 0.8333, 0.2317], ["Ga", 0.5, 0.0, 0.2317], ["Ga", 0.6667, 0.3333, 0.2317], ["Ga", 0.8333, 0.6667, 0.2317], ["Ga", 0.8333, 0.1667, 0.2317], ["N", 0.1667, 0.6667, 0.2459], ["N", 0.3333, 1.0, 0.2459], ["N", 0.1667, 0.1667, 0.2459], ["N", 0.3333, 0.5, 0.2459], ["N", 0.5, 0.8333, 0.2459], ["N", 0.5, 0.3333, 0.2459], ["N", 0.6667, 0.6667, 0.2459], ["N", 0.8333, 1.0, 0.2459], ["N", 0.6667, 0.1667, 0.2459], ["N", 0.8333, 0.5, 0.2459], ["N", 0.0, 0.8333, 0.2459], ["N", 1.0, 0.3333, 0.2459], ["H", 0.3333, 1.0, 0.2687], ["H", 0.1667, 0.1667, 0.2687], ["H", 0.3333, 0.5, 0.2687], ["H", 0.5, 0.8333, 0.2687], ["H", 0.6667, 0.6667, 0.2687], ["H", 0.6667, 0.1667, 0.2687], ["H", 0.8333, 0.5, 0.2687], ["H", 0.0, 0.8333, 0.2687], ["H", 1.0, 0.3333, 0.2687], ["O", 0.1705, 0.3096, 0.9033], ["Zr", 0.3249, 0.4689, 0.9278], ["O", 0.3176, 0.0982, 0.8936], ["O", 0.2909, 0.835, 0.7251], ["Zr", 0.0107, 0.1872, 0.9339], ["O", 0.9258, 0.8149, 0.8554], ["O", 0.4837, 0.4906, 0.9593], ["Zr", 0.1498, 0.8268, 0.7578], ["O", 0.3114, 0.5787, 0.7177], ["O", 0.0478, 0.1688, 0.7843], ["O", 0.0635, 0.4635, 0.7926], ["O", 0.3362, 0.6493, 0.6664], ["Ta", 0.8246, 0.8933, 0.8876], ["O", 0.2043, 0.8519, 0.9568], ["Zr", 0.0698, 0.4106, 0.8778], ["O", 0.5163, 0.9794, 0.8345], ["O", 0.4461, 0.1203, 0.7225], ["Zr", 0.5276, 0.2828, 0.881], ["O", 0.5433, 0.832, 0.783], ["O", 0.8176, 0.1523, 0.6686], ["O", 0.8297, 0.0014, 0.8549], ["O", 0.8441, 0.2019, 0.9583], ["Zr", 0.3911, 0.7444, 0.7533], ["Zr", 0.13, 0.9439, 0.8745], ["O", 0.3579, 0.4673, 0.8469], ["O", 0.5364, 0.3635, 0.7567], ["O", 0.3646, 0.856, 0.9036], ["Ta", 0.6068, 0.2314, 0.7463], ["O", 0.7104, 0.3299, 0.6614], ["O", 0.2537, 0.7554, 0.7804], ["O", 0.5118, 0.5399, 0.6663], ["Zr", 0.7698, 0.3041, 0.9302], ["O", 0.1274, 0.9455, 0.7201], ["O", 0.6766, 0.2346, 0.8665], ["O", 0.4695, 0.2086, 0.8367], ["Zr", 0.9711, 0.8303, 0.6858], ["O", 0.9872, 0.8708, 0.7752], ["O", 0.6778, 0.7173, 0.8313], ["O", 0.9191, 0.6412, 0.8175], ["O", 0.8027, 0.346, 0.7621], ["Ta", 0.6445, 0.1897, 0.8262], ["O", 0.4781, 0.6504, 0.908], ["O", 0.166, 0.3458, 0.9594], ["O", 0.4776, 0.4219, 0.9024], ["O", 0.5089, 0.7679, 0.8559], ["O", 0.2377, 0.2625, 0.7366], ["Zr", 0.5342, 0.5886, 0.8668], ["Ta", 0.3312, 0.99, 0.6917], ["O", 0.5557, 0.1492, 0.7839], ["Zr", 0.8246, 0.3299, 0.6925], ["O", 0.2455, 0.929, 0.8418], ["Zr", 0.3711, 0.0366, 0.934], ["Zr", 0.853, 0.5964, 0.8675], ["O", 0.962, 0.63, 0.7559], ["O", 0.1744, 0.3479, 0.6668], ["O", 0.6303, 0.801, 0.9626], ["O", 0.9152, 0.2773, 0.9047], ["Zr", 0.7403, 0.9996, 0.701], ["O", 0.6859, 0.381, 0.9606], ["Zr", 0.7184, 0.5724, 0.7359], ["Ta", 0.9158, 0.4903, 0.7877], ["O", 0.3222, 0.1264, 0.6682], ["Zr", 0.6678, 0.5438, 0.9361], ["O", 0.1618, 0.8443, 0.668], ["Ta", 0.843, 0.7593, 0.8054], ["Ta", 0.3843, 0.4007, 0.7571], ["O", 0.9987, 0.5241, 0.9549], ["Zr", 0.6393, 0.8894, 0.8212], ["Zr", 0.1488, 0.6792, 0.9307], ["O", 0.3265, 0.6655, 0.9557], ["O", 0.7002, 0.1487, 0.7201], ["O", 0.9631, 0.5032, 0.868], ["O", 0.7807, 0.1289, 0.8156], ["O", 0.8165, 0.7489, 0.7163], ["O", 0.243, 0.034, 0.7752], ["O", 0.7169, 0.4046, 0.7171], ["O", 0.2017, 0.5565, 0.9063], ["O", 0.643, 0.8264, 0.6685], ["Zr", 0.0653, 0.0614, 0.7485], ["O", 0.076, 0.7622, 0.8965], ["O", 0.7591, 0.4624, 0.9067], ["O", 0.3436, 0.1564, 0.9603], ["O", 0.7131, 0.9392, 0.9099], ["O", 0.2313, 0.6225, 0.8419], ["O", 0.7192, 0.6305, 0.7786], ["O", 0.0164, 0.4924, 0.6665], ["O", 0.9532, 0.9723, 0.6645], ["Zr", 0.2876, 0.1245, 0.8138], ["O", 0.0033, 0.009, 0.9017], ["O", 0.866, 0.6578, 0.6633], ["O", 0.8181, 0.6772, 0.9599], ["O", 0.524, 0.5566, 0.7265], ["O", 0.7724, 0.3771, 0.8165], ["O", 0.4999, 0.9803, 0.9583], ["O", 0.9036, 0.0333, 0.7249], ["O", 0.9958, 0.0459, 0.9609], ["O", 0.1101, 0.0818, 0.8372], ["O", 0.8357, 0.9351, 0.8024], ["Ta", 0.4921, 0.6626, 0.6915], ["O", 0.0154, 0.3749, 0.7157], ["Zr", 0.2403, 0.4849, 0.8147], ["Zr", 0.5228, 0.8275, 0.933], ["Zr", 0.3532, 0.8196, 0.8581], ["O", 0.327, 0.3178, 0.7956], ["O", 0.7402, 0.6922, 0.8966], ["O", 0.3508, 0.5476, 0.7745], ["O", 0.6455, 0.4805, 0.857], ["Ta", 0.1563, 0.4754, 0.6894], ["O", 0.0674, 0.3116, 0.8378], ["Ta", 0.961, 0.1235, 0.8211], ["O", 0.5677, 0.1858, 0.9176], ["O", 0.4633, 0.9776, 0.6681], ["O", 0.5558, 0.8288, 0.7195]]}, "structure_after_r2scan": {"lattice_angstrom": [[9.567, 5.524, 0.0], [-9.567, 5.524, 0.0], [0.0, 0.0, 44.844]], "sites_fractional": [["Ga", 0.9976, 0.4983, 0.6247], ["Ga", 0.1653, 0.8319, 0.6261], ["Ga", 0.9948, 0.9971, 0.6249], ["Ga", 0.1661, 0.3304, 0.6252], ["Ga", 0.3341, 0.6639, 0.6248], ["Ga", 0.3311, 0.1606, 0.6279], ["Ga", 0.5014, 0.4999, 0.6258], ["Ga", 0.6665, 0.8302, 0.6262], ["Ga", 0.4961, 0.9954, 0.6265], ["Ga", 0.6675, 0.3302, 0.6236], ["Ga", 0.8346, 0.6615, 0.6243], ["Ga", 0.8282, 0.1617, 0.6265], ["N", 0.167, 0.6654, 0.612], ["N", 0.3321, 0.997, 0.6114], ["N", 0.1662, 0.1638, 0.6125], ["N", 0.3331, 0.4967, 0.611], ["N", 0.4998, 0.8309, 0.6119], ["N", 0.4971, 0.3301, 0.6128], ["N", 0.6682, 0.6657, 0.6114], ["N", 0.8288, 0.9976, 0.6112], ["N", 0.6621, 0.1583, 0.611], ["N", 0.8342, 0.4967, 0.6094], ["N", 0.0012, 0.8332, 0.6107], ["N", 0.9971, 0.3287, 0.612], ["Ga", 0.1667, 0.6671, 0.568], ["Ga", 0.3334, 0.9998, 0.5681], ["Ga", 0.1671, 0.1661, 0.5684], ["Ga", 0.3335, 0.4996, 0.5677], ["Ga", 0.5004, 0.8338, 0.5681], ["Ga", 0.499, 0.3326, 0.5684], ["Ga", 0.6671, 0.667, 0.5679], ["Ga", 0.8324, 0.9998, 0.5679], ["Ga", 0.666, 0.1647, 0.5678], ["Ga", 0.8338, 0.5, 0.5669], ["Ga", 0.0006, 0.8335, 0.5677], ["Ga", 0.9992, 0.3323, 0.5681], ["N", 0.0, 0.5, 0.5535], ["N", 0.1667, 0.8333, 0.5535], ["N", 0.0, 0.0, 0.5535], ["N", 0.1667, 0.3333, 0.5535], ["N", 0.3333, 0.6667, 0.5535], ["N", 0.3333, 0.1667, 0.5535], ["N", 0.5, 0.5, 0.5535], ["N", 0.6667, 0.8333, 0.5535], ["N", 0.5, 0.0, 0.5535], ["N", 0.6667, 0.3333, 0.5535], ["N", 0.8333, 0.6667, 0.5535], ["N", 0.8333, 0.1667, 0.5535], ["Ga", 0.0, 0.5, 0.5098], ["Ga", 0.1667, 0.8333, 0.5098], ["Ga", 0.0, 0.0, 0.5098], ["Ga", 0.1667, 0.3333, 0.5098], ["Ga", 0.3333, 0.6667, 0.5098], ["Ga", 0.3333, 0.1667, 0.5098], ["Ga", 0.5, 0.5, 0.5098], ["Ga", 0.6667, 0.8333, 0.5098], ["Ga", 0.5, 0.0, 0.5098], ["Ga", 0.6667, 0.3333, 0.5098], ["Ga", 0.8333, 0.6667, 0.5098], ["Ga", 0.8333, 0.1667, 0.5098], ["N", 0.1667, 0.6667, 0.4956], ["N", 0.3333, 1.0, 0.4956], ["N", 0.1667, 0.1667, 0.4956], ["N", 0.3333, 0.5, 0.4956], ["N", 0.5, 0.8333, 0.4956], ["N", 0.5, 0.3333, 0.4956], ["N", 0.6667, 0.6667, 0.4956], ["N", 0.8333, 1.0, 0.4956], ["N", 0.6667, 0.1667, 0.4956], ["N", 0.8333, 0.5, 0.4956], ["N", 0.0, 0.8333, 0.4956], ["N", 1.0, 0.3333, 0.4956], ["Ga", 0.1667, 0.6667, 0.4519], ["Ga", 0.3333, 1.0, 0.4519], ["Ga", 0.1667, 0.1667, 0.4519], ["Ga", 0.3333, 0.5, 0.4519], ["Ga", 0.5, 0.8333, 0.4519], ["Ga", 0.5, 0.3333, 0.4519], ["Ga", 0.6667, 0.6667, 0.4519], ["Ga", 0.8333, 1.0, 0.4519], ["Ga", 0.6667, 0.1667, 0.4519], ["Ga", 0.8333, 0.5, 0.4519], ["Ga", 0.0, 0.8333, 0.4519], ["Ga", 1.0, 0.3333, 0.4519], ["N", 0.0, 0.5, 0.4377], ["N", 0.1667, 0.8333, 0.4377], ["N", 0.0, 0.0, 0.4377], ["N", 0.1667, 0.3333, 0.4377], ["N", 0.3333, 0.6667, 0.4377], ["N", 0.3333, 0.1667, 0.4377], ["N", 0.5, 0.5, 0.4377], ["N", 0.6667, 0.8333, 0.4377], ["N", 0.5, 0.0, 0.4377], ["N", 0.6667, 0.3333, 0.4377], ["N", 0.8333, 0.6667, 0.4377], ["N", 0.8333, 0.1667, 0.4377], ["Ga", 0.0, 0.5, 0.394], ["Ga", 0.1667, 0.8333, 0.394], ["Ga", 0.0, 0.0, 0.394], ["Ga", 0.1667, 0.3333, 0.394], ["Ga", 0.3333, 0.6667, 0.394], ["Ga", 0.3333, 0.1667, 0.394], ["Ga", 0.5, 0.5, 0.394], ["Ga", 0.6667, 0.8333, 0.394], ["Ga", 0.5, 0.0, 0.394], ["Ga", 0.6667, 0.3333, 0.394], ["Ga", 0.8333, 0.6667, 0.394], ["Ga", 0.8333, 0.1667, 0.394], ["N", 0.1667, 0.6667, 0.3797], ["N", 0.3333, 1.0, 0.3797], ["N", 0.1667, 0.1667, 0.3797], ["N", 0.3333, 0.5, 0.3797], ["N", 0.5, 0.8333, 0.3797], ["N", 0.5, 0.3333, 0.3797], ["N", 0.6667, 0.6667, 0.3797], ["N", 0.8333, 1.0, 0.3797], ["N", 0.6667, 0.1667, 0.3797], ["N", 0.8333, 0.5, 0.3797], ["N", 0.0, 0.8333, 0.3797], ["N", 1.0, 0.3333, 0.3797], ["H", 0.3333, 1.0, 0.357], ["H", 0.1667, 0.1667, 0.357], ["H", 0.3333, 0.5, 0.357], ["H", 0.5, 0.8333, 0.357], ["H", 0.6667, 0.6667, 0.357], ["H", 0.6667, 0.1667, 0.357], ["H", 0.8333, 0.5, 0.357], ["H", 0.0, 0.8333, 0.357], ["H", 1.0, 0.3333, 0.357], ["Ga", 1.0, 0.5042, 0.9976], ["Ga", 0.1722, 0.8393, 0.9989], ["Ga", 0.0004, 0.0054, 1.0], ["Ga", 0.1674, 0.3362, 0.001], ["Ga", 0.3346, 0.6695, 0.9983], ["Ga", 0.3352, 0.1696, 0.0006], ["Ga", 0.4992, 0.5026, 0.001], ["Ga", 0.6662, 0.8321, 0.0021], ["Ga", 0.5019, 0.9993, 0.0], ["Ga", 0.6682, 0.3409, 0.0012], ["Ga", 0.8354, 0.6716, 0.0004], ["Ga", 0.8339, 0.17, 0.9997], ["N", 0.1675, 0.6694, 0.0128], ["N", 0.3366, 0.0022, 0.0144], ["N", 0.1693, 0.1707, 0.0147], ["N", 0.3334, 0.5042, 0.0142], ["N", 0.4978, 0.8331, 0.015], ["N", 0.5004, 0.3365, 0.0149], ["N", 0.6672, 0.6662, 0.0156], ["N", 0.8319, 0.0029, 0.0145], ["N", 0.6667, 0.1703, 0.0134], ["N", 0.838, 0.5055, 0.0145], ["N", 0.0048, 0.8393, 0.0131], ["N", 0.0005, 0.3383, 0.0137], ["Ga", 0.1667, 0.6668, 0.0569], ["Ga", 0.3337, 0.9999, 0.0577], ["Ga", 0.1672, 0.1672, 0.0579], ["Ga", 0.3335, 0.5011, 0.0578], ["Ga", 0.4989, 0.8329, 0.058], ["Ga", 0.4999, 0.3337, 0.0581], ["Ga", 0.6668, 0.6662, 0.0584], ["Ga", 0.8332, 0.0007, 0.0579], ["Ga", 0.6665, 0.1668, 0.0575], ["Ga", 0.8348, 0.5011, 0.0577], ["Ga", 0.0011, 0.8343, 0.0573], ["Ga", 1.0, 0.3346, 0.0574], ["N", 0.0, 0.5, 0.0722], ["N", 0.1667, 0.8333, 0.0722], ["N", 0.0, 0.0, 0.0722], ["N", 0.1667, 0.3333, 0.0722], ["N", 0.3333, 0.6667, 0.0722], ["N", 0.3333, 0.1667, 0.0722], ["N", 0.5, 0.5, 0.0722], ["N", 0.6667, 0.8333, 0.0722], ["N", 0.5, 0.0, 0.0722], ["N", 0.6667, 0.3333, 0.0722], ["N", 0.8333, 0.6667, 0.0722], ["N", 0.8333, 0.1667, 0.0722], ["Ga", 0.0, 0.5, 0.1158], ["Ga", 0.1667, 0.8333, 0.1158], ["Ga", 0.0, 0.0, 0.1158], ["Ga", 0.1667, 0.3333, 0.1158], ["Ga", 0.3333, 0.6667, 0.1158], ["Ga", 0.3333, 0.1667, 0.1158], ["Ga", 0.5, 0.5, 0.1158], ["Ga", 0.6667, 0.8333, 0.1158], ["Ga", 0.5, 0.0, 0.1158], ["Ga", 0.6667, 0.3333, 0.1158], ["Ga", 0.8333, 0.6667, 0.1158], ["Ga", 0.8333, 0.1667, 0.1158], ["N", 0.1667, 0.6667, 0.1301], ["N", 0.3333, 1.0, 0.1301], ["N", 0.1667, 0.1667, 0.1301], ["N", 0.3333, 0.5, 0.1301], ["N", 0.5, 0.8333, 0.1301], ["N", 0.5, 0.3333, 0.1301], ["N", 0.6667, 0.6667, 0.1301], ["N", 0.8333, 1.0, 0.1301], ["N", 0.6667, 0.1667, 0.1301], ["N", 0.8333, 0.5, 0.1301], ["N", 0.0, 0.8333, 0.1301], ["N", 1.0, 0.3333, 0.1301], ["Ga", 0.1667, 0.6667, 0.1737], ["Ga", 0.3333, 1.0, 0.1737], ["Ga", 0.1667, 0.1667, 0.1737], ["Ga", 0.3333, 0.5, 0.1737], ["Ga", 0.5, 0.8333, 0.1737], ["Ga", 0.5, 0.3333, 0.1737], ["Ga", 0.6667, 0.6667, 0.1737], ["Ga", 0.8333, 1.0, 0.1737], ["Ga", 0.6667, 0.1667, 0.1737], ["Ga", 0.8333, 0.5, 0.1737], ["Ga", 0.0, 0.8333, 0.1737], ["Ga", 1.0, 0.3333, 0.1737], ["N", 0.0, 0.5, 0.188], ["N", 0.1667, 0.8333, 0.188], ["N", 0.0, 0.0, 0.188], ["N", 0.1667, 0.3333, 0.188], ["N", 0.3333, 0.6667, 0.188], ["N", 0.3333, 0.1667, 0.188], ["N", 0.5, 0.5, 0.188], ["N", 0.6667, 0.8333, 0.188], ["N", 0.5, 0.0, 0.188], ["N", 0.6667, 0.3333, 0.188], ["N", 0.8333, 0.6667, 0.188], ["N", 0.8333, 0.1667, 0.188], ["Ga", 0.0, 0.5, 0.2317], ["Ga", 0.1667, 0.8333, 0.2317], ["Ga", 0.0, 0.0, 0.2317], ["Ga", 0.1667, 0.3333, 0.2317], ["Ga", 0.3333, 0.6667, 0.2317], ["Ga", 0.3333, 0.1667, 0.2317], ["Ga", 0.5, 0.5, 0.2317], ["Ga", 0.6667, 0.8333, 0.2317], ["Ga", 0.5, 0.0, 0.2317], ["Ga", 0.6667, 0.3333, 0.2317], ["Ga", 0.8333, 0.6667, 0.2317], ["Ga", 0.8333, 0.1667, 0.2317], ["N", 0.1667, 0.6667, 0.2459], ["N", 0.3333, 1.0, 0.2459], ["N", 0.1667, 0.1667, 0.2459], ["N", 0.3333, 0.5, 0.2459], ["N", 0.5, 0.8333, 0.2459], ["N", 0.5, 0.3333, 0.2459], ["N", 0.6667, 0.6667, 0.2459], ["N", 0.8333, 1.0, 0.2459], ["N", 0.6667, 0.1667, 0.2459], ["N", 0.8333, 0.5, 0.2459], ["N", 0.0, 0.8333, 0.2459], ["N", 1.0, 0.3333, 0.2459], ["H", 0.3333, 1.0, 0.2687], ["H", 0.1667, 0.1667, 0.2687], ["H", 0.3333, 0.5, 0.2687], ["H", 0.5, 0.8333, 0.2687], ["H", 0.6667, 0.6667, 0.2687], ["H", 0.6667, 0.1667, 0.2687], ["H", 0.8333, 0.5, 0.2687], ["H", 0.0, 0.8333, 0.2687], ["H", 1.0, 0.3333, 0.2687], ["O", 0.1734, 0.3072, 0.9034], ["Zr", 0.3276, 0.4665, 0.9279], ["O", 0.3185, 0.0948, 0.8934], ["O", 0.2933, 0.8314, 0.7246], ["Zr", 0.0124, 0.1846, 0.934], ["O", 0.9273, 0.811, 0.8552], ["O", 0.4867, 0.4903, 0.9595], ["Zr", 0.1524, 0.8233, 0.7575], ["O", 0.3138, 0.5747, 0.7178], ["O", 0.049, 0.1648, 0.7844], ["O", 0.0677, 0.461, 0.7931], ["O", 0.3376, 0.6474, 0.6665], ["Ta", 0.8261, 0.8897, 0.888], ["O", 0.2058, 0.849, 0.9569], ["Zr", 0.0748, 0.4082, 0.8779], ["O", 0.5198, 0.9761, 0.8343], ["O", 0.4485, 0.1162, 0.7226], ["Zr", 0.5299, 0.2805, 0.8808], ["O", 0.5444, 0.8261, 0.7834], ["O", 0.8189, 0.1489, 0.6686], ["O", 0.832, 0.9974, 0.8552], ["O", 0.8456, 0.1999, 0.9584], ["Zr", 0.3942, 0.7405, 0.7535], ["Zr", 0.1312, 0.9415, 0.8742], ["O", 0.3612, 0.4651, 0.8476], ["O", 0.5391, 0.3604, 0.7565], ["O", 0.3645, 0.8518, 0.9035], ["Ta", 0.6106, 0.2284, 0.7462], ["O", 0.7096, 0.3269, 0.6617], ["O", 0.2576, 0.7535, 0.7801], ["O", 0.5119, 0.5361, 0.6663], ["Zr", 0.7705, 0.2993, 0.9297], ["O", 0.1297, 0.9422, 0.7202], ["O", 0.6782, 0.2303, 0.8666], ["O", 0.4731, 0.2065, 0.8366], ["Zr", 0.9735, 0.8281, 0.686], ["O", 0.9894, 0.8665, 0.7752], ["O", 0.679, 0.7126, 0.831], ["O", 0.9228, 0.6378, 0.8176], ["O", 0.8056, 0.342, 0.7625], ["Ta", 0.6474, 0.1859, 0.8262], ["O", 0.4809, 0.6475, 0.9084], ["O", 0.1678, 0.3436, 0.9594], ["O", 0.4804, 0.4194, 0.9027], ["O", 0.5149, 0.7676, 0.8569], ["O", 0.2398, 0.2578, 0.7367], ["Zr", 0.538, 0.5868, 0.8669], ["Ta", 0.3336, 0.988, 0.6918], ["O", 0.5592, 0.1481, 0.784], ["Zr", 0.8269, 0.3262, 0.6922], ["O", 0.2487, 0.9264, 0.842], ["Zr", 0.372, 0.0343, 0.9339], ["Zr", 0.8569, 0.5931, 0.8677], ["O", 0.9659, 0.6257, 0.7559], ["O", 0.1751, 0.3452, 0.6669], ["O", 0.6328, 0.8036, 0.9627], ["O", 0.9193, 0.2771, 0.9049], ["Zr", 0.7425, 0.9954, 0.7011], ["O", 0.687, 0.3772, 0.9605], ["Zr", 0.7212, 0.5694, 0.736], ["Ta", 0.9195, 0.4867, 0.7879], ["O", 0.3245, 0.1247, 0.6684], ["Zr", 0.6692, 0.5395, 0.9361], ["O", 0.1632, 0.842, 0.668], ["Ta", 0.846, 0.7554, 0.8056], ["Ta", 0.3864, 0.3961, 0.7572], ["O", 0.0031, 0.5253, 0.9554], ["Zr", 0.6429, 0.8857, 0.8214], ["Zr", 0.1496, 0.6771, 0.9306], ["O", 0.3293, 0.665, 0.9558], ["O", 0.703, 0.1447, 0.7202], ["O", 0.9692, 0.5023, 0.8685], ["O", 0.7832, 0.1242, 0.8158], ["O", 0.8189, 0.7466, 0.7166], ["O", 0.2454, 0.0291, 0.7752], ["O", 0.7211, 0.401, 0.7174], ["O", 0.2041, 0.554, 0.9066], ["O", 0.6444, 0.8233, 0.6684], ["Zr", 0.0676, 0.0585, 0.7486], ["O", 0.0751, 0.7599, 0.8967], ["O", 0.7615, 0.4583, 0.9067], ["O", 0.3457, 0.1545, 0.9603], ["O", 0.7167, 0.9383, 0.9102], ["O", 0.2388, 0.6194, 0.8417], ["O", 0.7228, 0.6248, 0.7787], ["O", 0.0177, 0.4904, 0.6665], ["O", 0.9558, 0.9706, 0.6649], ["Zr", 0.2907, 0.1192, 0.8138], ["O", 0.0046, 0.0061, 0.9019], ["O", 0.8664, 0.6564, 0.6635], ["O", 0.8175, 0.674, 0.96], ["O", 0.5272, 0.5544, 0.7265], ["O", 0.7773, 0.3737, 0.8171], ["O", 0.5012, 0.979, 0.9582], ["O", 0.9059, 0.0303, 0.7252], ["O", 0.9977, 0.0436, 0.9609], ["O", 0.1134, 0.0779, 0.8371], ["O", 0.8386, 0.9309, 0.8027], ["Ta", 0.4934, 0.6588, 0.6915], ["O", 0.0169, 0.3725, 0.7156], ["Zr", 0.2435, 0.4774, 0.8146], ["Zr", 0.5242, 0.8252, 0.9329], ["Zr", 0.3564, 0.816, 0.8579], ["O", 0.3284, 0.3138, 0.7957], ["O", 0.7424, 0.6891, 0.8969], ["O", 0.3534, 0.5432, 0.7745], ["O", 0.6489, 0.4781, 0.8572], ["Ta", 0.1578, 0.4732, 0.6894], ["O", 0.0704, 0.3065, 0.8381], ["Ta", 0.9633, 0.1192, 0.8212], ["O", 0.5675, 0.183, 0.9175], ["O", 0.4655, 0.9752, 0.6682], ["O", 0.5597, 0.8247, 0.7196]]}, "definitions": "The barrier for holes is the channel's valence edge less the insulator's, and that for electrons is the insulator's conduction edge less the channel's. By our own rule, the glass's valence edge passes over one filled level for every 20 anions, which in oxides usually puts it 0.2 to 0.7 eV under the highest, and with nitrogen can put it further. Its conduction edge passes over up to as many empty levels that are spread over fewer than ten atoms.", "run_times": ["r²SCAN and HSE06 on the channel's crystal (4 atoms): 11 s on 16 vCPUs (Intel Xeon).", "melt, quench and vibrations of the glass with PET-MAD, 6 runs (104 atoms): 2,234 to 3,612 s each on 4 vCPUs (AMD EPYC).", "r²SCAN relaxation of the glass in the DFT code, 6 runs (104 atoms): 154 to 640 s each on 16 vCPUs (AMD EPYC, Intel Xeon).", "levels of the glass in the DFT code, once with HSE06 and twice with dielectric-dependent PBE0, 6 runs (104 atoms): 223 to 588 s each on 16 vCPUs (AMD EPYC, Intel Xeon).", "melt and quench of the insulator on the channel with PET-MAD, 10 runs (281 atoms): 701 to 3,771 s each on 16 vCPUs (AMD EPYC, Intel Xeon).", "r²SCAN relaxation of the stack in the DFT code, 10 runs (371 atoms): 381 to 808 s each on 16 vCPUs (Intel Xeon)."]}